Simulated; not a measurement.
{"formula": "Ti2CS", "space_group": "P6_3/mmc", "property": "the elastic constants, and the bulk, shear and Young's moduli", "method": {"name": "small strains, starting from the crystal as relaxed in r²SCAN", "program": "VASP 6.6.1", "run_in": "r²SCAN", "as_run": ["VASP strained the relaxed crystal, in r²SCAN."], "in_general": "The cell is strained slightly along each independent direction, its atoms are relaxed, and the elastic constants are read from the stresses, in the ground state's own method and magnetic order. The moduli are Hill's means for a dense polycrystal at 0 K. They say how a perfect crystal gives at first, and nothing of when it yields or breaks. Our DFT code, VASP or ABINIT gives the forces and stresses, and our own scripts fit the constants to them. Outside our DFT code they also relax the atoms, and they correct VASP's stress for its cutoff."}, "notes": ["VASP strained the relaxed crystal, in r²SCAN."], "values": {"bulk_modulus_in_GPa": 190, "shear_modulus_in_GPa": 141, "Young's_modulus_in_GPa": 338}, "structure": {"cell": {"a": 3.204, "c": 11.216}, "sites": [["Ti", "4f", "1/3", "2/3", 0.599], ["C", "2a", 0, 0, 0], ["S", "2c", "1/3", "2/3", 0.25]], "relaxed_in": "r²SCAN", "starting_structure": "a measured one from the Crystallography Open Database"}, "notes_on_the_results": {"notes": ["Elastic constants in GPa (atoms relaxed under strains of about 2%, x along a and y in the plane of a and b): C₁₁ = 352, C₁₂ = 102, C₁₃ = 105, C₃₃ = 381, C₄₄ = 163.", "A polycrystal, by Hill's mean: bulk modulus 190 GPa, shear modulus 141 GPa, Young's modulus 338 GPa, Poisson's ratio 0.20."]}, "run_times": {"this_calculation": ["The learned potential PET-OMat, finite-difference Hessian to precondition DFT's relaxation, 4 runs (8 atoms): 9 to 10 s each on 4 vCPUs (AMD EPYC), summing to 39 s.", "VASP, r²SCAN relaxation in a fixed cell for the elastic constants, 2 runs (8 atoms, 2,646 k-points, 3 steps): 5.8 to 9.5 min each on 16 vCPUs (AMD EPYC).", "VASP, r²SCAN relaxation in a fixed cell for the elastic constants, 2 runs (8 atoms, 2,646 k-points, 3 steps): 25 min each on 32 vCPUs (AMD EPYC).", "Together these used 31 vCPU-hours."]}}